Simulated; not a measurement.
{"reaction": "InCl2(NMe2) → InHCl2 + MeN=CH2", "what": "β-Hydride elimination from NMe2 in dichloro(dimethylamido)indium, in the gas", "ligands": {"NMe2": "dimethylamido"}, "about": "Each species is calculated as one uncharged molecule in vacuum, in its lowest form found, whatever its form in a real solid, liquid or vapour. Molecules are chosen to fill series, and some have never been made.", "series": ["β-Hydride elimination from NMe2 in MCl2(NMe2), in the gas", "β-Hydride elimination from X in InCl2X, in the gas", "β-Hydride elimination from NMe2 in In(NMe2)Z2, in the gas"], "method": {"program": "The DFT code, in Gaussian basis sets, with all electrons and scalar relativity (X2C).", "structures": "Shapes, conformers and spins were searched with the learned potential OrbMol-v2. The lowest few of each spin were then relaxed in PBE0-D3(BJ), which also gave the harmonic vibrations. That used x2c-TZVPPall on C and H, and the energies' basis on other atoms.", "energies": "Single points on those structures, each with a search for lower electronic states, in x2c-TZVPPall (quadruple zeta from K on) with added diffuse functions, and with no counterpoise correction. Open shells are unrestricted, and so is a singlet where that lowers it. Each species has the spin that is lowest in ωB97M-V, which is the main method. ωB97M(2) is a double hybrid.", "CCSD(T)": "On restricted Hartree–Fock orbitals, in x2c-TZVPPall, plus MP2's change on going to x2c-QZVPPall with added diffuse functions. Hf to Hg instead have cc-pwCVTZ-PP and cc-pwCVQZ-PP, with core potentials. The valence is correlated, with any shells just under it, and the rest is frozen. It isn't extrapolated to a complete basis.", "thermal_terms": "An ideal gas at 1 bar, of rigid rotors with PBE0-D3(BJ)'s unscaled harmonic vibrations. The entropy of modes under about 100 cm⁻¹ is damped by Grimme's formula. Only one conformer counts, so entropies and free energies of floppy molecules are rough. All the methods share these terms, and the spin–orbit shift.", "charges_and_bond_orders": "Intrinsic charges and spin populations come from the DFT code's own form of intrinsic atomic orbitals, and bond orders are Wiberg–Mayer indices in similar orbitals.", "spin_orbit_coupling": "Its shift is that of self-consistent two-component PBE0, in a triple-zeta basis with spin–orbit core potentials on heavy atoms. A light degenerate radical has its first-order lowering instead, and a free F, Cl or Br atom has its hydride's shift plus that lowering (an atom's from the DFT code's built-in PBE atom)."}, "check_against_measurements": "This kind of step is unchecked, as the check had no such case. On 16 measured enthalpies of reductive elimination (of H2, CH4, SiH4 or a halogen, mostly from groups 13 and 14), ωB97M-V is off by a mean of 11 kJ/mol (3.7%), and passes the marks that were set beforehand.", "check_of_the_search": "Of 139 random reactions that were searched again, with 2.5 times the effort and other random starts, 0 of 263 species and 2 of 32 saddles came out over 4 kJ/mol lower. The largest fall in a barrier was 41 kJ/mol (13%). The reaction enthalpies moved by a mean of 0.1 kJ/mol (0.04%). That leaves out 1 whose repeat hadn't ended.", "products_less_reactants": {"enthalpy_at_298_K_kJ_per_mol": {"ωB97M-V": 90.6, "PBE0-D3(BJ)": 101.5, "r²SCAN-D4": 95.9, "ωB97M(2)": 97.4, "CCSD(T)": 94.4}, "agreement": "The 5 values agree on its sign. They span 11 kJ/mol, or 12% of ωB97M-V's.", "its_parts_kJ_per_mol": {"ωB97M-V electronic energy": 109.8, "spin–orbit shift": -0.1, "PBE0-D3(BJ) zero-point energy": -18.9, "heating to 298 K": -0.2}, "PBE0-D3(BJ)_entropy_at_298_K_J_per_mol_K": 164, "ωB97M-V_Gibbs_energy_at_1_bar_kJ_per_mol": {"298 K": 42, "500 K": 5, "700 K": -31}, "D3(BJ)_dispersion's_part_of_PBE0's_value_kJ_per_mol": 10.6}, "barrier": {"path": "One step, in the reactant's spin, in which a hydrogen moves from the ligand's β carbon to the centre, through a four-membered ring. No other mechanism was searched, and one may be faster.", "search": "It's the lowest found in 16 tries with the learned potential OrbMol-v2, refined in PBE0-D3(BJ). It was followed downhill to both sides in PBE0-D3(BJ) too.", "check_against_measurements": "This reaction counts as unchecked, as the check had too few cases like it. A check on 9 measured activation energies (of β-hydride elimination from alkyls of B, Al and Ga, and of the decay of SiH4, Si2H6 and GeH4) missed its marks, as only 5 gave a saddle in PBE0. With ωB97M-V added for such saddles, 9 of the same cases give one, and ωB97M-V is off by a mean of 10 kJ/mol (6.3%), and most on Si2H6, whose saddle lies under its products. Its changes between like molecules are 83% off, and too few are clear for a verdict.", "from_the_separate_reactants_to_the_saddle_without_tunnelling": {"enthalpy_at_298_K_kJ_per_mol": {"ωB97M-V": 162.1, "PBE0-D3(BJ)": 159.9, "r²SCAN-D4": 148.6, "ωB97M(2)": 164.8, "CCSD(T)": 163.9}, "agreement": "The 5 values agree on its sign. They span 16 kJ/mol, or 10% of ωB97M-V's.", "its_parts_kJ_per_mol": {"ωB97M-V electronic energy": 178.8, "spin–orbit shift": 0.1, "PBE0-D3(BJ) zero-point energy": -14.9, "heating to 298 K": -1.9}, "PBE0-D3(BJ)_entropy_at_298_K_J_per_mol_K": -3, "ωB97M-V_Gibbs_energy_at_1_bar_kJ_per_mol": {"298 K": 163, "500 K": 162, "700 K": 161}, "D3(BJ)_dispersion's_part_of_PBE0's_value_kJ_per_mol": -1.7}, "saddle_in_PBE0-D3(BJ)": {"imaginary_wavenumber_cm⁻¹": 890, "breaking": [{"bond": "C–H", "length_Å": 1.613, "order": 0.37}, {"bond": "In–N", "length_Å": 2.197, "order": 0.48}], "forming": [{"bond": "In–H", "length_Å": 1.916, "order": 0.41}], "moving_hydrogen's_intrinsic_charge_e": -0.14, "centre's_intrinsic_charge_e": 0.98, "atoms_Å": "In 0.000 0.000 0.000; Cl -2.070 -0.923 0.448; Cl 0.497 2.250 -0.112; C 2.152 -0.311 -2.215; N 1.135 -1.088 -1.534; C 1.562 -1.812 -0.493; H 3.005 -0.942 -2.486; H 1.734 0.107 -3.130; H 2.527 0.528 -1.611; H 0.901 -2.591 -0.121; H 1.397 -0.976 0.877; H 2.627 -2.010 -0.340"}}, "rates": {"method": "Transition-state theory for this one path, with no tunnelling or recrossing. It's capped where the step or its reverse would outrun the collisions of hard spheres 5 Å across. It's the forward rate alone, in the high-pressure limit, so a small molecule at a reactor's pressure can be far slower, and a surface far faster. The rates aren't checked against measurements, and an error of 10 kJ/mol changes one 8-fold at 300 °C. The methods share their entropies, whose error can be tenfold too, and isn't in the spread.", "200 °C": {"log10_of_the_rate_per_s": {"ωB97M-V": -4.9, "PBE0-D3(BJ)": -4.7, "r²SCAN-D4": -3.4, "ωB97M(2)": -5.2, "CCSD(T)": -5.1}, "spread_across_methods_in_powers_of_ten": 1.8, "in_ωB97M-V": {"set_by": "the saddle", "ΔH_kJ_per_mol": 162, "log10_of_the_prefactor_of_exp(−ΔH/RT)_per_s": 12.9}}, "300 °C": {"log10_of_the_rate_per_s": {"ωB97M-V": -1.7, "PBE0-D3(BJ)": -1.5, "r²SCAN-D4": -0.4, "ωB97M(2)": -1.9, "CCSD(T)": -1.8}, "spread_across_methods_in_powers_of_ten": 1.5, "in_ωB97M-V": {"set_by": "the saddle", "ΔH_kJ_per_mol": 162, "log10_of_the_prefactor_of_exp(−ΔH/RT)_per_s": 13.1}}, "400 °C": {"log10_of_the_rate_per_s": {"ωB97M-V": 0.6, "PBE0-D3(BJ)": 0.8, "r²SCAN-D4": 1.7, "ωB97M(2)": 0.4, "CCSD(T)": 0.5}, "spread_across_methods_in_powers_of_ten": 1.3, "in_ωB97M-V": {"set_by": "the saddle", "ΔH_kJ_per_mol": 162, "log10_of_the_prefactor_of_exp(−ΔH/RT)_per_s": 13.2}}}, "species": [{"species": "InCl2(NMe2)", "name": "dichloro(dimethylamido)indium", "formula": "C2H6Cl2InN", "spin": "singlet", "starts_relaxed": {"by the learned potential": 24, "by DFT, until clearly higher": 1}, "in_PBE0-D3(BJ)": {"bonds_to_the_centre": [{"ligand": "Cl", "count": 2, "distances_Å": {"In–Cl": 2.31}, "bond_order": 0.9, "relaxed_force_constant_N_per_m": 215, "ligand's_intrinsic_charge_e": -0.37}, {"ligand": "NMe2", "count": 1, "distances_Å": {"In–N": 1.985}, "bond_order": 0.94, "relaxed_force_constant_N_per_m": 335, "ligand's_intrinsic_charge_e": -0.29}], "angles_degrees": {"Cl–In–Cl": [119], "Cl–In–N": [120]}, "centre's_charge_e": {"intrinsic": 1.03, "Bader": 1.61}, "dipole_moment_D": 2.83, "highest_filled_level_eV": -6.68, "orbital_gap_eV": 4.63, "zero_point_energy_kJ_per_mol": 219.4, "entropy_at_298_K_J_per_mol_K": 408, "strongest_harmonic_infrared_bands_[cm⁻¹,km/mol]": [[382, 71], [1008, 106], [1242, 71], [2982, 206], [3017, 82]], "atoms_Å": "In 0.000 0.000 0.000; Cl -1.329 -0.650 1.774; Cl -0.655 1.784 -1.312; C 2.561 -0.605 -1.484; N 1.689 -0.964 -0.394; C 2.152 -2.082 0.388; H 2.685 -1.440 -2.187; H 2.164 0.244 -2.042; H 3.561 -0.329 -1.121; H 2.257 -2.985 -0.228; H 1.457 -2.312 1.198; H 3.133 -1.876 0.839"}}, {"species": "InHCl2", "name": "dichlorohydridoindium", "formula": "HCl2In", "spin": "singlet", "starts_relaxed": {"by the learned potential": 16, "by DFT, until clearly higher": 3}, "in_PBE0-D3(BJ)": {"bonds_to_the_centre": [{"ligand": "H", "count": 1, "distances_Å": {"In–H": 1.695}, "bond_order": 0.89, "relaxed_force_constant_N_per_m": 211, "ligand's_intrinsic_charge_e": -0.16}, {"ligand": "Cl", "count": 2, "distances_Å": {"In–Cl": 2.314}, "bond_order": 0.92, "relaxed_force_constant_N_per_m": 215, "ligand's_intrinsic_charge_e": -0.38}], "angles_degrees": {"Cl–In–Cl": [112], "Cl–In–H": [124]}, "centre's_charge_e": {"intrinsic": 0.91, "Bader": 1.44}, "dipole_moment_D": 2.55, "highest_filled_level_eV": -8.94, "orbital_gap_eV": 6.95, "zero_point_energy_kJ_per_mol": 21.4, "entropy_at_298_K_J_per_mol_K": 312, "strongest_harmonic_infrared_bands_[cm⁻¹,km/mol]": [[360, 161], [378, 42], [465, 40], [1901, 87]], "atoms_Å": "In 0.000 0.000 0.000; H -1.133 -0.720 -1.036; Cl 2.252 -0.532 0.026; Cl -0.516 1.632 1.557"}}, {"species": "MeN=CH2", "name": "N-methylmethanimine", "formula": "C2H5N", "smiles": "C=NC", "spin": "singlet"}], "run_times": ["search over shapes, conformers and spins, with the learned potential OrbMol-v2, 3 runs (4 to 12 atoms): 15 to 48 s each on 4 vCPUs (AMD EPYC).", "PBE0-D3(BJ) relaxations and vibrations, in the DFT code (12 atoms): 151 s on 8 vCPUs (AMD EPYC).", "single points in four functionals, with PBE0's charges and bond orders, in the DFT code, 2 runs (12 atoms): 78 to 81 s each on 8 vCPUs (AMD EPYC).", "PBE0-D3(BJ) relaxations and vibrations, in the DFT code, 2 runs (4 to 8 atoms): 34 to 104 s each on 4 vCPUs (AMD EPYC).", "single points in four functionals, with PBE0's charges and bond orders, in the DFT code, 2 runs (4 to 8 atoms): 23 to 60 s each on 4 vCPUs (AMD EPYC).", "PBE0 single points without and with spin–orbit coupling, in the DFT code, 4 runs (4 to 12 atoms): 4 to 22 s each on 4 vCPUs (AMD EPYC).", "CCSD(T) in a triple-zeta basis, and MP2 in a quadruple-zeta one, in the DFT code, 2 runs (12 atoms): 85 to 95 s each on 16 vCPUs (AMD EPYC, Intel Xeon).", "CCSD(T) in a triple-zeta basis, and MP2 in a quadruple-zeta one, in the DFT code, 2 runs (4 to 8 atoms): 6 to 13 s each on 8 vCPUs (AMD EPYC).", "search for the saddle point, with the learned potential OrbMol-v2 (12 atoms): 137 s on 4 vCPUs (AMD EPYC).", "PBE0-D3(BJ) saddle search and vibrations, in the DFT code (12 atoms): 320 s on 8 vCPUs (AMD EPYC)."]}